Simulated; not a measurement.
{"formula": "Pd4PtAg3", "space_group": "C2/m", "property": "Bader charges", "method": {"name": "r²SCAN, with Bader's analysis of the density", "program": "our DFT code", "known_error": "In our tests on over 100 crystals, our DFT code's and VASP's mean charges of an element differed by 0.01 e in the median, and by about 0.3 e at most, in perchlorates, where our DFT code's match a calculation with all the electrons."}, "notes": ["A Bader charge is not an oxidation state: in a salt it's usually smaller, and in an alloy it also counts how the atoms share the space.", "Our own script averages the atoms' charges, and gives any maximum of the density on a bond between two like atoms of a non-metal or metalloid to those atoms.", "Electrons between the atoms, as in an electride, count as an atom's unless the density has a maximum there.", "The values leave out spin–orbit coupling."], "values": {"mean_charges_e": {"Pd": -0.05, "Pt": -0.33, "Ag": 0.18}, "mean_basin_volumes_Å3": {"Pd": 15.8, "Pt": 18.0, "Ag": 15.0}}, "structure": {"cell": {"a": 9.733, "b": 5.615, "c": 4.903, "beta": 109.94}, "sites": [["Pd", "4e", 0.25, 0.25, 0], ["Pd", "4i", 0.2468, 0, 0.4907], ["Pt", "2a", 0, 0, 0], ["Ag", "2b", 0, 0.5, 0], ["Ag", "4h", 0, 0.2498, 0.5]], "relaxed_in": "r²SCAN", "starting_structure": "a calculated one from the Alexandria database"}, "ground_state": {"method": "r²SCAN", "program": "our DFT code", "energy_above_hull_meV_per_atom": 31, "magnetic_order": "none"}, "run_times": {"this_property": ["Our DFT code, r²SCAN single point with Bader charges (8 atoms, 750 k-points): 13 s on 16 vCPUs (AMD EPYC)."]}}